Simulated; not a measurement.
{"formula": "Sr2AgCuS2F2", "space_group": "P-4m2", "property": "band gap under pressure", "method": {"name": "r²SCAN, from cells of slightly less and more volume with the shape and atoms relaxed, at 0 K", "program": "dft", "known_error": "In our tests of r²SCAN on nine mostly stiff crystals without moments, the gap's dE/d ln V was on average 1.0 eV from the measured one and its dE/dP 7 meV per GPa, though a soft crystal's error per GPa can be many times that."}, "notes": ["The remaining notes are on the crystal's structure and ground state.", "r²SCAN puts Cu's and Ag's filled d levels too high, so such a compound's gap is typically 0.6 to 1.1 eV too narrow, and can close."], "caution": "Some of these results are doubtful; see the notes after them.", "structure": {"cell": {"a": 4.007, "c": 8.908}, "sites": [["Ag", "1a", 0, 0, 0], ["Sr", "2g", 0, 0.5, 0.3386], ["Cu", "1b", 0.5, 0.5, 0], ["S", "2g", 0, 0.5, 0.8206], ["F", "1c", 0.5, 0.5, 0.5], ["F", "1d", 0, 0, 0.5]], "relaxed_in": "r²SCAN", "starting_structure": "a calculated one from the Open Quantum Materials Database"}, "values": {"gap_slope_with_pressure_meV_per_GPa": 54.1, "gap_slope_with_log_volume_eV": -3.68, "least_direct_gap_slope_with_log_volume_eV": -3.68, "hydrostatic_bulk_modulus_GPa": 68.1}, "ground_state": {"method": "r²SCAN", "program": "dft", "energy_above_hull_meV_per_atom": 34, "band_gap_eV": 1.69, "magnetic_order": "none"}, "notes_on_the_results": {"notes": ["With 2% less and more volume (steps of 0.02 in ln V), and the shape and atoms relaxed, the pressure changes by +1.42 and −1.30 GPa, which is a bulk modulus of 68.1 GPa. Each 1% of volume changes a by 0.29% and c by 0.42%.", "The r²SCAN gap changes by +74 meV when squeezed and by −74 meV when stretched, so dE/d ln V is −3.68 eV and dE/dP is 54.1 meV per GPa.", "The gap stays direct, so the least direct gap has nearly the same slope.", "A small strain leads to a lower energy, so the structure may be unstable, and these results are for it with its symmetry kept."]}, "run_times": {"this_property": ["r²SCAN relaxation in a fixed cell, 5 runs (8 atoms, 294 k-points): from 14 s (2 steps) to 26 s (3 steps) on 4 vCPUs (AMD EPYC), summing to 1.7 min.", "r²SCAN single point with band energies, 3 runs (8 atoms, 64 k-points, bands at 24 k-points): 8 to 10 s each on 4 vCPUs (AMD EPYC), summing to 27 s.", "Together these used 8.5 vCPU-minutes."]}}